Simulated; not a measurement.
{"step": "the O vacancy + H₂ → 2 H on its cations", "site": "a vacancy of O", "place": "0.3 Å into the orthorhombic Hf₀.₅Zr₀.₅O₂ from interface 2, orthorhombic Hf₀.₅Zr₀.₅O₂(100) over amorphous SiO₂", "stack": "orthorhombic Hf₀.₅Zr₀.₅O₂(100) on amorphous SiO₂", "series": ["the reactions of one O vacancy (at O223, a vacancy of O) in a stack of orthorhombic Hf₀.₅Zr₀.₅O₂(100) on amorphous SiO₂, by the reagent"], "model": "The clean cell has 261 atoms and is 11.3 × 11.3 Å in the plane. It repeats 13 Å of orthorhombic Hf₀.₅Zr₀.₅O₂ and 13 Å of amorphous SiO₂, with no vacuum. The periodic stack has 13 Å of orthorhombic Hf₀.₅Zr₀.₅O₂(100), at its own lattice, and 13 Å of amorphous SiO₂, with two abrupt interfaces and no hydrogen. The crystal's longest axis is normal to the interfaces, so it is polarised along them, and not across them. The glass was melted and quenched between the crystal's faces, with springs to keep the crystal whole, on the learned potential NEP89, and then annealed on the learned potential PET-MAD, while a restraint kept the layers from polarising along the normal. This one was chosen from 8 that r²SCAN relaxed, by their energies, gaps, built-in fields and odd coordinations. It was made with Hf, of which Zr then replaced half, in an ordered pattern. r²SCAN aged it by keeping whichever of 252 local disturbances lowered it, and relaxed its atoms and its period. It is one model of many possible local structures.", "method": "Plane-wave PAW DFT in our DFT code, with waves that fade out about a cutoff of 510 eV and end at 561, the one k-point (¼, ¼, ¼) and 0.01 eV of Gaussian smearing. A model of springs sketched routes for this step, with its possible partners and the sides from which they meet. PET-MAD and another learned potential followed those, and proposed 2 routes. The meta-GGA r²SCAN took a single point at each one's top, and relaxed the ends of the lowest 1, with all atoms free in a fixed lattice. It ran a climbing-image nudged elastic band of five inner images on 1 of them. The screened hybrid HSE06 then relaxed that route's ends and band again. The values in the double range-separated hybrid HISS are single points on HSE06's structures. The values in r²SCAN+rVV10 and the GGA RPBE are single points on r²SCAN's structures. The periodic images of each stage's fitted dipole are removed by this study's own model of layered dielectrics. Every functional's start, top and end were solved with a search for lower electronic states. This is one step at one site of one model, and another mechanism can be lower. The energies have no vibrations, tunnelling or temperature.", "known_errors": "Against 10 measured activation energies of H₂'s reaction with dangling bonds and of the H's loss, with zero-point terms, HSE06 was 0.35 eV off on average (16% of their size). That missed our marks, but beat predicting no change between like cases. The others' mean misses were: HISS 0.36 eV (17%), r²SCAN 0.39 eV (18%). At the Si and Ge of a channel, its barriers counted from H₂ in the gas were on average 0.33 eV too low (21%), and its energies to free an H atom 0.48 eV too high (18%). Some of the measured barriers count from H₂ dissolved in the oxide, which could move that first error by 0.1 eV (6%) either way. Those are all in Si, SiGe, SiC or SiO₂, and no other material's, passivant's or step's energy was checked. In 162 cases drawn at random, a wider search from another seed found a top over 0.1 eV lower in r²SCAN for 11, by up to 1.05 eV (65% of its barrier). In 124 cases, VASP's r²SCAN barrier on the same structures differed by 0.01 eV on average (0.9%). A site alone was relaxed once from the clean stack's structure, with no search for lower forms. ", "notes": ["In HSE06 the program warned that an end may lie above its minimum, which would make the barrier from it too low.", "In r²SCAN an atom over 5 Å away moves by over 0.4 Å between the ends, so the energies may include a change in the stack itself."], "conventions": "The reaction energy is the end's less the start's. Each is this route's own local minimum, with the reactants or the products side by side, and their lowest form can lie well under it. Atoms keep their numbers in the clean stack, but for added ones and the site's own H, which follow those, and z runs across the layers. Each near atom is given in one periodic image, so a bond may cross the cell's edge. An IAO charge is an atom's charge in our DFT code's intrinsic atomic orbitals.", "bonds_in_HSE06": {"broken": ["Hf6–Si174", "Hf9–O91", "Hf10–O95", "H262–H263"], "formed": ["Zr1–H262", "Zr4–O91", "Zr5–O95", "Hf6–H262", "Hf6–H263", "Si174–H263"]}, "barrier_eV": {"HSE06": 0.93, "HISS": 0.85, "r²SCAN": 0.91, "r²SCAN+rVV10": 0.93, "RPBE": 1.5}, "reverse_barrier_eV": {"HSE06": 1.41, "HISS": 1.63, "r²SCAN": 1.39, "r²SCAN+rVV10": 1.38, "RPBE": 1.19}, "reaction_energy_eV": {"HSE06": -0.49, "HISS": -0.77, "r²SCAN": -0.48, "r²SCAN+rVV10": -0.45, "RPBE": 0.31}, "eV over the neutral site alone and H₂ in the gas": {"start": {"HSE06": 0.03, "HISS": 0.02, "r²SCAN": 0.01, "r²SCAN+rVV10": -0.09, "RPBE": 0.17}, "top": {"HSE06": 0.96, "HISS": 0.87, "r²SCAN": 0.92, "r²SCAN+rVV10": 0.84, "RPBE": 1.66}, "end": {"HSE06": -0.46, "HISS": -0.75, "r²SCAN": -0.47, "r²SCAN+rVV10": -0.54, "RPBE": 0.47}}, "agreement_of_the_functionals": {"spread_of_the_barrier": "0.65 eV, or 70% of HSE06's barrier", "all_give_the_reaction_energy_one_sign": false}, "paths": {"HSE06": {"distance_along_it_angstrom": [0.0, 1.9, 3.35, 5.37, 7.4, 8.84, 10.52], "uncorrected_energy_eV": [0.0, -0.02, -0.01, 0.17, 0.67, 0.93, -0.49], "lengths_angstrom": {"Zr1–H262": [5.53, 5.38, 4.21, 3.19, 2.33, 2.16, 1.97], "Zr4–O91": [3.13, 2.25, 2.25, 2.24, 2.24, 2.28, 2.32], "Zr5–O95": [3.04, 2.31, 2.31, 2.31, 2.27, 2.26, 2.29], "Hf6–Si174": [2.99, 2.91, 2.91, 2.9, 2.92, 3.08, 3.35], "Hf6–H262": [6.24, 6.08, 5.28, 4.0, 3.09, 2.11, 1.95], "Hf6–H263": [5.62, 5.49, 4.87, 3.47, 2.5, 2.0, 2.17], "Hf9–O91": [2.57, 3.18, 3.18, 3.19, 3.21, 3.21, 3.17], "Hf10–O95": [2.32, 2.87, 2.87, 2.84, 2.86, 2.98, 2.96], "Si174–H263": [4.15, 4.04, 3.54, 2.61, 2.23, 1.77, 1.49], "H262–H263": [0.74, 0.74, 0.74, 0.74, 0.76, 0.96, 2.15]}}, "r²SCAN": {"distance_along_it_angstrom": [0.0, 1.42, 2.83, 4.35, 5.74, 7.09, 8.81], "uncorrected_energy_eV": [0.0, 0.09, 0.13, 0.42, 0.73, 0.91, -0.48], "lengths_angstrom": {"Zr1–H262": [4.16, 4.14, 3.43, 2.84, 2.34, 2.15, 1.97], "Zr4–O91": [3.16, 2.48, 2.3, 2.28, 2.28, 2.31, 2.35], "Zr5–O95": [3.11, 2.53, 2.36, 2.33, 2.3, 2.27, 2.31], "Hf6–Si174": [2.99, 2.93, 2.91, 2.91, 2.92, 3.07, 3.35], "Hf6–H262": [5.37, 5.31, 4.41, 3.67, 3.01, 2.12, 1.94], "Hf6–H263": [4.92, 4.87, 4.1, 3.07, 2.46, 2.0, 2.16], "Hf9–O91": [2.54, 3.07, 3.17, 3.19, 3.22, 3.22, 3.17], "Hf10–O95": [2.3, 2.6, 2.79, 2.77, 2.83, 2.97, 2.94], "Si174–H263": [3.55, 3.52, 2.96, 2.36, 2.2, 1.78, 1.49], "H262–H263": [0.74, 0.74, 0.74, 0.74, 0.76, 0.95, 2.15]}}}, "hydrogen's_vibrations_in_r²SCAN": {"moving_atoms_with_all_others_held": ["H262", "H263"], "harmonic_modes_per_cm": {"start": [99, 174, 209, 232, 313, 4418], "top": ["364i", 750, 1013, 1151, 1731, 1897], "end": [707, 817, 987, 1093, 1746, 2193], "H₂ in the gas": [4437]}, "zero_point_energy_to_add_eV": {"barrier": {"H": 0.068, "D": 0.048}, "top_over_H₂_in_the_gas": {"H": 0.13, "D": 0.09}, "reverse_barrier": {"H": -0.062, "D": -0.044}, "reaction_energy": {"H": 0.13, "D": 0.092}}}, "rates": {"about": "Estimates as (kT/h) exp(−barrier/kT), with any zero-point term above, and with no entropy or tunnelling. They are for atoms that already lie as at that end, so the supply of a reactant isn't in them. A barrier under 0.15 eV has none, nor has a path with no top between its ends, or an end that is held or that lies over a dip. The isotope ratio is from the harmonic partition functions of the modes above. An error of 0.1 eV is a factor of 18 at 125 °C, and of 6 at 400 °C.", "forward at 125 °C": {"log10_per_second": {"HSE06": 0.3, "HISS": 1.3, "r²SCAN": 0.5, "r²SCAN+rVV10": 0.3, "RPBE": -6.9}, "spread_in_decades": 8.2, "rate_over_that_with_D_for_every_moving_H": 1.6}, "forward at 400 °C": {"log10_per_second": {"HSE06": 5.7, "HISS": 6.3, "r²SCAN": 5.8, "r²SCAN+rVV10": 5.7, "RPBE": 1.4}, "spread_in_decades": 4.9, "rate_over_that_with_D_for_every_moving_H": 1.8}, "reverse at 125 °C": {"log10_per_second": {"HSE06": -4.1, "HISS": -6.9, "r²SCAN": -3.9, "r²SCAN+rVV10": -3.8, "RPBE": -1.4}, "spread_in_decades": 5.5, "rate_over_that_with_D_for_every_moving_H": 1.9}, "reverse at 400 °C": {"log10_per_second": {"HSE06": 3.1, "HISS": 1.4, "r²SCAN": 3.2, "r²SCAN+rVV10": 3.3, "RPBE": 4.7}, "spread_in_decades": 3.3, "rate_over_that_with_D_for_every_moving_H": 1.6}}, "electrons_in_HSE06": {"gap of orthorhombic Hf₀.₅Zr₀.₅O₂, eV": 5.57, "start": {"iao_charges": {"H262": -0.01, "H263": 0.0, "Si174": 1.03, "Hf6": 1.43, "Zr1": 1.61}, "localised orbitals over the valence edge of orthorhombic Hf₀.₅Zr₀.₅O₂": [{"eV": 1.4, "spin": "both", "filling": 1.0, "largest_shares": {"Si174": 0.44, "Hf6": 0.13, "O227": 0.11}}, {"eV": 5.66, "spin": "both", "filling": 0.0, "largest_shares": {"Hf6": 0.1, "Zr12": 0.09, "Zr1": 0.08, "Zr23": 0.06}}]}, "top": {"iao_charges": {"H262": -0.1, "H263": 0.01, "Si174": 1.27, "Hf6": 1.36, "Zr1": 1.61}, "localised orbitals over the valence edge of orthorhombic Hf₀.₅Zr₀.₅O₂": [{"eV": 1.49, "spin": "both", "filling": 1.0, "largest_shares": {"Si174": 0.22, "H262": 0.19, "H263": 0.17, "Hf6": 0.07}}]}, "end": {"iao_charges": {"H262": -0.31, "H263": -0.21, "Si174": 1.6, "Hf6": 1.45, "Zr1": 1.6}, "localised orbitals over the valence edge of orthorhombic Hf₀.₅Zr₀.₅O₂": [{"eV": 0.38, "spin": "both", "filling": 1.0, "largest_shares": {"H262": 0.34, "O96": 0.11, "O150": 0.06, "O125": 0.06}}]}}, "ends_in_HSE06": {"start": [{"atom": "H262", "bonds_angstrom": {"H263": 0.744}}, {"atom": "H263", "bonds_angstrom": {"H262": 0.744}}, {"atom": "Si174", "bonds_angstrom": {"O258": 1.625, "O227": 1.67, "O261": 1.708, "Hf6": 2.987}, "bond_angles_degrees": [90.7, 102.8, 106.6, 110.0, 115.0, 124.9]}, {"atom": "Hf6", "bonds_angstrom": {"O96": 2.05, "O124": 2.107, "O113": 2.138, "O200": 2.149, "O104": 2.17, "O249": 2.281, "Si174": 2.987}}, {"atom": "Zr1", "bonds_angstrom": {"O125": 2.026, "O227": 2.032, "O251": 2.048, "O150": 2.131, "O108": 2.147, "O111": 2.23}}], "end": [{"atom": "H262", "bonds_angstrom": {"Hf6": 1.951, "Zr1": 1.971}, "bond_angles_degrees": [146.8]}, {"atom": "H263", "bonds_angstrom": {"Si174": 1.488, "Hf6": 2.166}, "bond_angles_degrees": [132.3]}, {"atom": "Si174", "bonds_angstrom": {"H263": 1.488, "O258": 1.584, "O227": 1.608, "O261": 1.633}, "bond_angles_degrees": [97.4, 98.1, 108.9, 112.5, 119.0, 121.2]}, {"atom": "Hf6", "bonds_angstrom": {"H262": 1.951, "O113": 2.018, "O124": 2.068, "O200": 2.136, "H263": 2.166, "O96": 2.182, "O104": 2.22, "O249": 2.324}}, {"atom": "Zr1", "bonds_angstrom": {"H262": 1.971, "O125": 2.056, "O251": 2.071, "O150": 2.12, "O227": 2.129, "O108": 2.253, "O111": 2.261}}]}, "near_atoms_in_HSE06_angstrom": {"start": {"H263": [0.65, 0.87, -3.85], "H262": [0.22, 1.13, -4.4], "Si174": [-1.52, -0.28, -0.51], "Hf6": [0.6, -1.34, 1.32], "O227": [-1.99, 1.29, -0.2], "O200": [2.02, -0.7, -0.16], "Zr1": [-0.67, 2.33, 0.92], "O96": [-0.07, -0.25, 2.92], "O258": [-1.61, -0.59, -2.1], "O150": [0.9, 2.94, -0.38], "O261": [-3.01, -0.88, 0.08], "O124": [-1.07, -2.56, 1.7], "O125": [1.12, 1.79, 1.72], "O113": [2.4, -0.8, 2.35], "O249": [1.33, -3.01, -0.05], "O111": [-2.13, 1.47, 2.37], "Si170": [2.56, -2.15, -0.68], "Hf8": [-3.79, 0.83, 1.21], "O245": [2.9, 0.18, -2.77], "Zr15": [1.75, 0.95, 3.51], "O251": [-1.15, 4.03, -0.12], "Zr4": [3.91, -0.11, 0.89], "Hf10": [2.64, 3.09, 0.87], "O104": [1.17, -3.0, 2.6], "Zr2": [-3.02, -2.57, 1.18], "Si184": [-2.5, -0.29, -3.41], "Si171": [0.43, 4.57, -0.67], "O140": [-2.54, 1.31, -3.61], "O108": [-0.92, 3.75, 2.52], "Zr11": [-0.59, -3.54, 3.65], "O221": [-1.83, -1.06, -4.63], "Zr5": [1.45, -4.65, 1.13], "O91": [4.46, -2.42, 2.92], "O146": [1.72, 3.65, -4.3], "Hf7": [-1.57, 5.53, 1.32], "O95": [2.19, 4.26, 2.83], "Hf9": [5.02, -3.97, 0.94], "O149": [-0.02, 1.2, -7.22]}, "top, those over 0.1 Å from the start": {"H263": [0.0, 0.0, 0.0], "H262": [0.6, 0.54, 0.52], "Si174": [-1.58, -0.44, -0.66], "Hf6": [0.62, -1.43, 1.26], "O227": [-1.83, 1.12, -0.17], "O200": [2.16, -0.92, -0.16], "Zr1": [-0.56, 2.29, 1.02], "O96": [-0.13, -0.04, 2.8], "O258": [-1.68, -0.73, -2.23], "O150": [0.94, 2.83, -0.38], "O261": [-3.0, -0.99, 0.03], "O125": [1.24, 2.32, 2.01], "O113": [2.21, -0.76, 2.36], "O249": [1.45, -3.22, 0.1], "O111": [-2.26, 1.54, 2.36], "Si170": [2.63, -2.39, -0.64], "Hf8": [-3.69, 0.78, 1.09], "O245": [2.97, -0.03, -2.69], "O251": [-1.11, 3.94, -0.06], "Zr4": [3.99, -0.43, 1.08], "Hf10": [2.83, 2.96, 0.79], "Zr2": [-3.07, -2.67, 1.24], "Si184": [-2.56, -0.36, -3.54], "Si171": [0.51, 4.47, -0.61], "O221": [-1.87, -1.08, -4.77], "Zr5": [1.51, -4.88, 1.36], "O91": [4.35, -1.84, 2.84], "O95": [2.08, 4.91, 2.92], "Hf9": [5.12, -4.16, 0.76]}, "end, those over 0.1 Å from the start": {"H263": [-0.59, -1.22, -0.45], "H262": [0.26, 0.44, 0.63], "Si174": [-1.79, -0.4, -0.78], "O227": [-1.86, 1.12, -0.26], "O200": [2.13, -0.87, -0.12], "Zr1": [-0.52, 2.21, 0.99], "O96": [-0.05, -0.1, 2.98], "O258": [-1.87, -0.74, -2.32], "O150": [0.99, 2.82, -0.38], "O261": [-3.07, -0.96, 0.06], "O124": [-1.09, -2.41, 1.74], "O125": [1.26, 2.28, 2.01], "O113": [2.26, -0.76, 2.38], "O249": [1.42, -3.18, 0.13], "Si170": [2.59, -2.35, -0.62], "O245": [2.97, 0.0, -2.67], "O251": [-1.07, 3.92, -0.05], "Zr4": [4.01, -0.41, 1.08], "Hf10": [2.84, 2.96, 0.81], "O104": [1.16, -3.02, 2.7], "Zr2": [-3.05, -2.66, 1.28], "Si184": [-2.67, -0.32, -3.66], "Si171": [0.53, 4.45, -0.59], "O140": [-2.58, 1.28, -3.7], "O221": [-1.97, -1.04, -4.88], "Zr5": [1.52, -4.86, 1.36], "O91": [4.37, -1.87, 2.85], "O95": [2.1, 4.89, 2.93], "Hf9": [5.11, -4.14, 0.77]}}, "run_times": ["r²SCAN relaxation in our DFT code (261 atoms): 148 s on 16 vCPUs (AMD EPYC).", "r²SCAN single point with a search for lower states in our DFT code, 5 runs (260 to 262 atoms): 239 to 678 s each on 16 vCPUs (AMD EPYC, Intel Xeon).", "sketches of the reaction's routes from a model of springs: 7 s on 2 vCPUs (AMD EPYC).", "searches for saddles and their ends with a learned potential, and not DFT (262 atoms): 23 s on one shared H100.", "r²SCAN single point in our DFT code, 2 runs (262 atoms): 74 to 131 s each on 16 vCPUs (AMD EPYC, Intel Xeon 6975P-C).", "r²SCAN relaxation of a reaction's end in our DFT code, 3 runs (260 to 262 atoms): 216 to 839 s each on 16 vCPUs (AMD EPYC, Intel Xeon).", "search of the reaction's routes with the learned potential PET-MAD (262 atoms): 850 s on 16 vCPUs (AMD EPYC).", "r²SCAN elastic band in our DFT code (262 atoms): 3,000 s on 16 vCPUs (Intel Xeon).", "HSE06 relaxation in our DFT code (261 atoms): 552 s on 16 vCPUs (AMD EPYC).", "HSE06 single point with a search for lower states in our DFT code (261 atoms): 51 s on one H200.", "HSE06 relaxation of a reaction's end in our DFT code, 3 runs (260 to 262 atoms): 1,103 to 4,619 s each on 16 vCPUs (Intel Xeon).", "HSE06 elastic band in our DFT code (262 atoms): 7,374 s on 32 vCPUs (Intel Xeon).", "HSE06 single point with a search for lower states in our DFT code, 3 runs (262 atoms): 1,239 to 3,469 s each on 32 vCPUs (AMD EPYC, Intel Xeon).", "HSE06 single point with a search for lower states in our DFT code (260 atoms): 55 s on one H100.", "HISS single point with a search for lower states in our DFT code, 2 runs (262 atoms): 1,103 to 1,127 s each on 32 vCPUs (AMD EPYC).", "HISS single point with a search for lower states in our DFT code, 3 runs (260 to 262 atoms): 76 to 79 s each on one H100.", "RPBE single point with a search for lower states in our DFT code, 5 runs (260 to 262 atoms): 141 to 412 s each on 16 vCPUs (AMD EPYC, Intel Xeon).", "r²SCAN+rVV10 single point with a search for lower states in our DFT code, 5 runs (260 to 262 atoms): 204 to 335 s each on 16 vCPUs (AMD EPYC, Intel Xeon).", "r²SCAN displacements of hydrogen in our DFT code, 3 runs (262 atoms): 496 to 1,247 s each on 16 vCPUs (AMD EPYC, Intel Xeon)."]}